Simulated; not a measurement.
{"formula": "Ag2ZnSiSe4", "space_group": "I-4", "property": "Seebeck coefficient against doping and temperature", "of": {"carriers": "electrons"}, "method": {"name": "Boltzmann equation at a constant relaxation time, on HSE06's bands with spin–orbit coupling, as our own script fitted them to its levels and r²SCAN's", "program": "The DFT code and BoltzTraP2 26.3.1"}, "notes": ["BoltzTraP2 interpolated the bands from 423 k-points that symmetry leaves distinct, and misses further points near the edges by about 2 meV.", "Each mass is that of one parabolic band with as many electrons and the same conductivity or Seebeck coefficient.", "The values without an axis are for grains of all orientations side by side.", "While one sign of carrier conducts, the coefficient depends on how the relaxation time changes with energy, and not on its length. The second set of values has scattering in proportion to the density of states, which in doped crystals missed measurements by more, nearly always falling short, and sometimes had the wrong sign.", "The highest power factor is sought among the dopings of 10¹⁷ to 10²¹ per cm³ that give the coefficient the carriers' own sign, and leave the Fermi level within 0.5 eV of the gap.", "Doping only moves the Fermi level in the static crystal's bands, which is crude at 10²¹ per cm³. Phonon drag and polarons are left out, and whether the crystal can be so doped or so heated isn't calculated.", "The remaining notes are on the crystal's structure and ground state.", "r²SCAN puts Cu's and Ag's filled d levels too high, so such a compound's gap is typically 0.6 to 1.1 eV too narrow, and can close."], "caution": "Some of these results are doubtful; see the notes after them.", "structure": {"cell": {"a": 5.981, "c": 10.79}, "sites": [["Ag", "2a", 0, 0, 0], ["Ag", "2c", 0, 0.5, 0.25], ["Zn", "2b", 0, 0, 0.5], ["Si", "2d", 0, 0.5, 0.75], ["Se", "8g", 0.2096, 0.2645, 0.6295]], "relaxed_in": "r²SCAN", "starting_structure": "a calculated one, made by putting other elements into a structure from the Materials Project or the Crystallography Open Database and relaxing it with the learned potential PET-OMat"}, "values": {"net_doping_per_cm3": [1e+18, 1e+19, 1e+20, 1e+21], "seebeck_coefficient_microvolt_per_K": {"300 K": [-255, -94, -25, null], "600 K": [-345, -162, -50, null], "900 K": [-400, -211, -74, null]}, "seebeck_coefficient_with_scattering_by_density_of_states_microvolt_per_K": {"300 K": [-206, -60, -7, null], "600 K": [-290, -114, -15, null], "900 K": [-341, -155, -26, null]}, "seebeck_coefficient_by_axis_microvolt_per_K": {"a": {"300 K": [-255, -95, -25, null], "600 K": [-345, -163, -50, null], "900 K": [-401, -212, -74, null]}, "c": {"300 K": [-255, -94, -25, null], "600 K": [-344, -162, -50, null], "900 K": [-399, -211, -74, null]}}, "conductivity_over_relaxation_time_1e18_per_ohm_m_s": {"300 K": [0.18, 1.7, 12, null], "600 K": [0.16, 1.6, 12, null], "900 K": [0.15, 1.5, 12, null]}, "conductivity_over_relaxation_time_by_axis_1e18_per_ohm_m_s": {"a": {"300 K": [0.18, 1.7, 12, null], "600 K": [0.16, 1.6, 12, null], "900 K": [0.15, 1.5, 12, null]}, "c": {"300 K": [0.18, 1.7, 12, null], "600 K": [0.16, 1.6, 12, null], "900 K": [0.15, 1.5, 11, null]}}, "fermi_level_above_the_conduction_band_bottom_eV": {"300 K": [0.0, 0.1, 0.42, null], "600 K": [-0.07, 0.08, 0.41, null], "900 K": [-0.17, 0.04, 0.39, null]}, "conductivity_mass_in_electron_masses": {"300 K": [0.16, 0.17, 0.23, null], "600 K": [0.17, 0.18, 0.24, null], "900 K": [0.18, 0.19, 0.24, null]}, "seebeck_mass_in_electron_masses": {"300 K": [0.15, 0.16, 0.18, null], "600 K": [0.16, 0.16, 0.18, null], "900 K": [0.16, 0.16, 0.18, null]}, "highest_power_factor_over_relaxation_time_1e10_W_per_m_K2_s": {"300 K": 1.6, "600 K": 4.2, "900 K": 7.5}, "doping_at_that_power_factor_per_cm3": {"300 K": 5e+18, "600 K": 2e+19, "900 K": 3e+19}, "seebeck_coefficient_at_that_power_factor_microvolt_per_K": {"300 K": -135, "600 K": -134, "900 K": -136}, "gap_of_these_bands_eV": 1.93}, "ground_state": {"method": "r²SCAN", "program": "dft", "energy_above_hull_meV_per_atom": 6, "magnetic_order": "none"}, "notes_on_the_results": {"notes": ["The bands are r²SCAN's, corrected by a fit to HSE06's own levels at 41 k-points. Near the edges the fit misses a point that is left out of it by about 3 meV, on average.", "The bands have a gap of 1.93 eV, against a gap of 1.35 eV in r²SCAN with spin–orbit coupling.", "Within 0.3 eV of their bottom, the conduction bands have minima at Γ (one valley).", "A null Seebeck coefficient at one doping is where the Fermi level would lie over 0.5 eV beyond the gap, which wasn't calculated."], "on_the_method": {"known_error": "In our only tests with gaps over 1 eV in r²SCAN, on three oxides and TiCoSb, whose gaps reach 2.2 eV, it fell short of all 14 measured coefficients, typically by a third."}}, "run_times": {"this_property": ["r²SCAN+SOC single point with band energies, 6 runs (8 atoms, 4×4×4 k-mesh): from 15 s (bands at 21 k-points) to 48 s (bands at 127 k-points) on 16 vCPUs (AMD EPYC), summing to 3.3 min.", "r²SCAN+SOC single point with band energies, 2 runs (8 atoms, 4×4×4 k-mesh): 26 s (bands at 5 k-points) and 32 s (bands at 4 k-points) on 4 vCPUs (AMD EPYC).", "Gaussian-process model of a hybrid's correction to the bands, 3 runs: 3 s each on 4 vCPUs (AMD EPYC), summing to 9 s.", "HSE06+SOC single point with band energies, 2 runs (8 atoms, 16 k-points, light settings): 2.7 min (bands at 16 k-points) and 3.6 min (bands at 20 k-points) on 16 vCPUs (AMD EPYC).", "BoltzTraP2, band interpolation and Boltzmann transport (8 atoms, 10 bands, 423 irreducible k-points): 18 s on 4 vCPUs (AMD EPYC).", "BoltzTraP2, band interpolation and search for valleys (8 atoms, 10 bands, 423 irreducible k-points): 13 s on 4 vCPUs (AMD EPYC).", "Together these used 2.6 vCPU-hours."]}}